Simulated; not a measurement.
{"formula": "KB3H8", "space_group": "Cmcm", "property": "orbital make-up of the electronic states", "method": {"name": "r²SCAN, with Löwdin's projections of the states", "program": "our DFT code", "known_error": "In our tests on 61 crystals, our DFT code and VASP agreed within 0.05 eV on a centre and 1 point on a share nine times in ten, but another choice of orbitals often changes a share by 10 to 60% of itself, and typically moves a centre by 0.1 eV, or by 0.3 for an early metal's d and 0.7 for a metal's p."}, "notes": ["Our DFT code projects the states on free atoms' orbitals, made orthogonal by Löwdin's method, and our own script averages over energy, so counts and shares are approximate.", "A shell's centre is the mean energy of the middle 80% of its filled states, over all its element's atoms, and its marks are the means around their 10% and 90% points. Its count includes its share of the bonds, so a formally empty shell has one too.", "Energies are from the valence-band top, and states are counted down to −12 eV, or −17 for K 3p and B 2p. A shell may have gaps between its marks, so its centre is a mean and needn't be a level. Weight in a distant band can pull a mark far out, and the centre too.", "The shares of the highest filled and the lowest empty state are means over any states that are degenerate with them. Those within 0.3 eV can differ, since a flatter band nearby can outweigh that state.", "The rest of the states lies in shells that aren't named, such as most elements' outer s, or in no orbital, as between the atoms. At the lowest empty state it is so large that the named shells are a poor description. Most metals' empty p shells aren't projected on, so their neighbours' counts and shares take in part of that weight.", "The remaining notes are on the crystal's structure and ground state.", "The gap in r²SCAN is typically 20 to 30% too narrow, by our tests."], "caution": "The crystal's structure or ground state is in some doubt; see the notes after the results.", "values": {"filled_shells": {"K 3p": {"electrons_per_atom": 6.0, "centre_eV": -11.8, "lower_mark_eV": -11.8, "upper_mark_eV": -11.8}, "B 2p": {"electrons_per_atom": 2.6, "centre_eV": -2.16, "lower_mark_eV": -6.4, "upper_mark_eV": -0.4}, "H 1s": {"electrons_per_atom": 0.9, "centre_eV": -2.83, "lower_mark_eV": -8.0, "upper_mark_eV": -0.5}}, "shares_within_0.3_eV_of_the_valence_band_top_percent": {"B 2p": 53, "H 1s": 45, "the rest": 1}, "shares_within_0.3_eV_of_the_conduction_band_bottom_percent": {"H 1s": 33, "B 2p": 28, "the rest": 39}, "shares_of_the_highest_filled_state_percent": {"H 1s": 54, "B 2p": 46}, "shares_of_the_lowest_empty_state_percent": {"H 1s": 30, "B 2p": 21, "the rest": 49}}, "structure": {"cell": {"a": 7.243, "b": 7.974, "c": 8.046}, "sites": [["K", "4c", 0, 0.1657, 0.25], ["B", "4c", 0, 0.5912, 0.25], ["B", "8f", 0, 0.2172, 0.6383], ["H", "8f", 0, 0.3612, 0.5738], ["H", "8g", 0.1397, 0.5097, 0.25], ["H", "16h", 0.1408, 0.1552, 0.5872]], "relaxed_in": "r²SCAN", "starting_structure": "a measured one from the Crystallography Open Database"}, "ground_state": {"method": "r²SCAN", "program": "our DFT code", "energy_above_hull_meV_per_atom": 56, "magnetic_order": "none"}, "notes_on_the_results": {"notes": ["The highest energy at which K 3p holds most of the states is −11.76 eV, and the next band begins 1.65 eV above that.", "The remaining notes are on the crystal's structure and ground state.", "Its volume ends 6% smaller than in the measured structure from which it began, which is beyond the usual error."]}, "run_times": {"this_property": ["Our DFT code, r²SCAN single point with density of states (24 atoms, 75 k-points, 847-point k-mesh for the density of states): 13 s on 16 vCPUs (AMD EPYC)."]}}